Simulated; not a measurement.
{"formula": "YPd5Al2", "space_group": "I4/mmm", "property": "dilute substitutional solute", "of": {"solute": "Si"}, "method": {"name": "r²SCAN supercell, relaxed in a fixed cell and corrected for its strain", "program": "dft", "known_error": "In pure non-magnetic metals, plain r²SCAN missed 22 measured heats of solution by 0.13 eV on average and up to 0.5, 32 changes of volume by 0.6 Å³ and up to 3.8, with transition metals' the worst, and 18 bindings with a vacancy by 0.07 eV and up to 0.2, and all three heats at saturation were 0.3 to 0.7 eV too high; no compound was checked."}, "notes": ["One atom of Si took the place of one of Al or Pd or Y in a supercell of 72 atoms that repeats every 11.5 Å, and the atoms were relaxed in the fixed cell. Each of four unlike sites was calculated.", "An element's sites are numbered in the order in which the structure lists them."], "structure": {"cell": {"a": 4.111, "c": 14.871}, "sites": [["Y", "2a", 0, 0, 0], ["Pd", "2b", 0, 0, 0.5], ["Pd", "8g", 0, 0.5, 0.1448], ["Al", "4e", 0, 0, 0.2533]], "relaxed_in": "r²SCAN", "starting_structure": "a calculated one from the Materials Project"}, "values": {"replaces": "Al", "heat_of_solution_from_its_element_eV": -0.81, "chemical_potential_of_the_replaced_atom_for_that_heat_from_its_element_eV": -1.57, "heat_of_solution_at_saturation_eV": 0.39, "change_of_volume_Å3_per_solute_atom": -1.0}, "ground_state": {"method": "r²SCAN", "program": "dft", "energy_above_hull_meV_per_atom": 0, "magnetic_order": "none"}, "notes_on_the_results": {"notes": ["Its heat of solution on Al is −0.81 eV, counted from Si (space group Fd-3m), so dissolving it gives off heat. That is for the growth of the host that favours the solute most, with a chemical potential, counted from the element at 0 K, of −1.57 eV for Al, in equilibrium with solid Pd₂Al from the Materials Project and solid Y₈Pd₂₄Al (structure by analogy). The heat would be 0.31 eV on Pd1, 0.71 eV on Y and 0.91 eV on Pd2, in the growth that favours each. So those differences needn't be site preferences. The Si prefers the site of Al to that of Y by 1.53 eV where the host is grown poorest in Al or Y, and the site of Al to that of Pd1 by 0.47 eV where it is poorest in Pd. At saturation the heat on Al is 0.39 eV, with chemical potentials, counted from the elements at 0 K, of −0.80 eV for Si and −1.17 eV for Al, in equilibrium with solid Y₃Pd₂₀Si₆ (structure by analogy) and solid YPd₂Si₂ from the Materials Project. That heat depends on how stable solid Y₃Pd₂₀Si₆ really is, for which only a predicted structure was used. The higher the heat at saturation, the less dissolves.", "With the Si on Al, relaxing moves the nearest atoms: 8 Pd by 0.04 Å inwards; 4 Al by 0.02 Å outwards. The Si stays on the site, and as nearest neighbours has 8 Pd at 2.50 to 2.58 Å and 4 Al at 2.93 Å. By the cell's stress and the host's bulk modulus, each atom of Si would shrink the crystal by 1.0 Å³, or 7% of a mean atom's volume. This state has no moments, and no run started with one on the solute.", "On Pd1 the Si would change the volume by +4.7 Å³, ends 0.71 Å off the site, and has 4 Pd at 2.52 Å and 1 Al at 3.02 Å. On Y it would change the volume by −7.6 Å³, and has 12 Pd at 2.64 to 3.34 Å. On Pd2 it would change the volume by +1.9 Å³, and has 6 Pd at 2.73 to 2.78 Å, 4 Al at 2.75 to 2.79 Å and 2 Y at 2.98 Å.", "No site between the atoms was calculated. Each cell was relaxed again after the Si had been pushed 0.3 Å off its place, so that no symmetry could hold it. That lowered the cell's energy by 0.13 eV for the lone Si on Pd1 and 0.06 eV for the lone Si on Y, and the results above are for those forms. A lower form may still have been missed. Zero-point motion and the entropy of vibrations are left out."]}, "run_times": {"this_property": ["Choice of a supercell: 2 s on 16 vCPUs (Intel Xeon).", "r²SCAN single point, 3 runs (8 atoms, 1,125 k-points): 14 to 25 s each on 4 vCPUs, summing to 55 s.", "r²SCAN single point, 12 runs (72 atoms): from 34 s (16 k-points, spin-polarised) to 6.7 min (5×5×5 k-mesh) on 16 vCPUs (AMD EPYC), summing to 27 min.", "r²SCAN relaxation in a fixed cell, 14 runs (72 atoms, 16 k-points): from 23 s (4 steps) to 2.3 min (7 steps) on 16 vCPUs (AMD EPYC), summing to 14 min.", "Together these used 11 vCPU-hours.", "Its runs, timed or not, include those on the perfect crystal, but not any shared ones behind its elements' energies and its competing phases."]}}